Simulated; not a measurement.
{"formula": "KSrScSi2O7", "space_group": "P2_1/c", "property": "band gap under pressure", "method": {"name": "r²SCAN, from cells of slightly less and more volume with the shape and atoms relaxed, at 0 K", "program": "dft", "known_error": "In our tests of r²SCAN on nine mostly stiff crystals without moments, the gap's dE/d ln V was on average 1.0 eV from the measured one and its dE/dP 7 meV per GPa, though a soft crystal's error per GPa can be many times that."}, "notes": ["The remaining notes are on the crystal's structure and ground state.", "The gap in r²SCAN is typically 20 to 30% too narrow, by our tests."], "values": {"gap_slope_with_pressure_meV_per_GPa": 52.9, "gap_slope_with_log_volume_eV": -5.14, "least_direct_gap_slope_with_log_volume_eV": -5.14, "hydrostatic_bulk_modulus_GPa": 97.2}, "structure": {"cell": {"a": 9.448, "b": 5.482, "c": 13.693, "beta": 117.5}, "sites": [["K", "4e", 0.0091, 0.2323, 0.1397], ["Sr", "4e", 0.4713, 0.2297, 0.3258], ["Sc", "4e", 0.266, 0.2356, 0.5238], ["Si", "4e", 0.1677, 0.7424, 0.1431], ["Si", "4e", 0.3309, 0.7216, 0.3834], ["O", "4e", 0.0207, 0.2328, 0.4403], ["O", "4e", 0.1754, 0.7004, 0.7649], ["O", "4e", 0.2629, 0.011, 0.6527], ["O", "4e", 0.2637, 0.5344, 0.622], ["O", "4e", 0.3078, 0.0598, 0.9102], ["O", "4e", 0.3275, 0.5904, 0.9724], ["O", "4e", 0.4843, 0.7482, 0.3602]], "relaxed_in": "r²SCAN", "starting_structure": "a measured one from the Crystallography Open Database"}, "ground_state": {"method": "r²SCAN", "program": "dft", "energy_above_hull_meV_per_atom": 0, "band_gap_eV": 5.66, "magnetic_order": "none"}, "notes_on_the_results": {"notes": ["With 2% less and more volume (steps of 0.02 in ln V), and the shape and atoms relaxed, the pressure changes by +2.06 and −1.83 GPa, which is a bulk modulus of 97.2 GPa. Each 1% of volume changes a by 0.26%, b by 0.36% and c by 0.29%, and the angles too.", "The r²SCAN gap changes by +102 meV when squeezed and by −104 meV when stretched, so dE/d ln V is −5.14 eV and dE/dP is 52.9 meV per GPa.", "The gap stays direct, so the least direct gap has nearly the same slope."]}, "run_times": {"this_property": ["r²SCAN relaxation in a fixed cell, 7 runs (48 atoms, 60 k-points): from 25 s (3 steps) to 2.0 min (6 steps) on 16 vCPUs, summing to 7.6 min.", "r²SCAN single point with band energies, 3 runs (48 atoms, 18 k-points): from 19 s (bands at 35 k-points) to 27 s (bands at 26 k-points) on 16 vCPUs (Intel Xeon), summing to 70 s.", "Together these used 2.3 vCPU-hours."]}}